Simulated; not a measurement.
{"formula": "ZrTaNb14", "space_group": "Cmmm", "property": "optical response and colour of a metal", "method": {"name": "r²SCAN", "program": "dft", "known_error": "In our tests on 21 metals, its reflectance near 633 nm missed the measured one by 4 percentage points in the median, but by 19 to 28 in copper, TiN and AuAl₂, and in an earlier test by 38 in VN."}, "notes": ["The spectrum is that of independent particles, without local fields or spin–orbit coupling. The free electrons' damping isn't calculated, but taken as 0.1 eV. The transitions between bands are smeared by 0.1 eV, and their lifetimes, which would smooth peaks and dips, are left out.", "A reflectance is a flat surface's at normal incidence, and the colour is that of its mirror reflection in daylight. They and ε are means over polarisations. The film is free-standing and has that mean ε, and the sunlight is AM1.5G. The sphere is far smaller than the wavelength, and a value for a range is a mean over photon energy.", "The lowest plasmon is taken as the first energy at which ε₁ rises through zero with an ε₂ under 2, or under 5 if that zero is sharp. The strongest peak of energy loss can lie far higher. Over 8 eV ε₁ often grazes zero, so the plasmon can be many eV wide, and another zero could have counted. Its energy hasn't been tested against measurement."], "values": {"unscreened_plasma_energy_of_free_electrons_eV": 6.71, "least_unscreened_plasma_energy_over_polarisations_eV": 6.0, "polarisation_of_plasmon_and_onset": "along a", "lowest_plasmon_eV": 10.45, "interband_onset_eV": null, "reflectance_percent": {"450 nm": 55, "550 nm": 52, "633 nm": 55, "650 nm": 57}, "permittivity_at_633_nm": {"ε1": -3.7, "ε2": 15}, "interband_ε2": {"0.5 eV": 92, "0.75 eV": 28, "1 eV": 17, "1.25 eV": 15, "1.5 eV": 15, "2 eV": 15, "3 eV": 18, "5 eV": 20}, "plasmonic_quality_−ε1/ε2_at_633_nm": 0.24, "colour_CIELAB": {"L*": 78, "a*": 2, "b*": -2, "C*": 3}, "sunlight_absorbed_by_an_opaque_piece_percent": 30, "daylight_through_a_10_nm_film_percent": 25, "width_of_hyperbolic_range_eV": 0.0, "absorption_of_a_small_sphere_in_water_um2_per_um3": {"400 to 700 nm": 14, "700 to 1350 nm": 3.9}, "mean_interband_ε2_from_800_to_2500_nm": 26}, "structure": {"cell": {"a": 6.643, "b": 9.46, "c": 9.308}, "sites": [["Zr", "2a", 0, 0, 0], ["Ta", "2b", 0.5, 0, 0], ["Nb", "2c", 0.5, 0, 0.5], ["Nb", "2d", 0, 0, 0.5], ["Nb", "4e", 0.25, 0.25, 0], ["Nb", "4f", 0.25, 0.25, 0.5], ["Nb", "8n", 0, 0.2503, 0.248], ["Nb", "8o", 0.2532, 0, 0.2589]], "relaxed_in": "r²SCAN", "starting_structure": "a calculated one from the Alexandria database"}, "ground_state": {"method": "r²SCAN", "program": "dft", "energy_above_hull_meV_per_atom": 26, "magnetic_order": "none"}, "notes_on_the_results": {"notes": ["The free electrons' plasma energy is 6.71 eV (7.6 along a, 6.4 along b and 6.0 along c). The plasmon is given for light polarised along a, where the crystal conducts best. That polarisation's ε₁ first rises through zero at 2.29 eV, but with an ε₂ of 18 that is too damped to count as a plasmon. The lowest zero that is sharp, or has little loss, is the plasmon at 10.45 eV.", "Up to 8 eV, the mean ε₂ of the transitions between bands has local peaks of 20 at 2.7 eV and 23 at 4.7 eV. For light polarised along a, the ε₂ of the transitions between bands is already over 1 at 0.3 eV, the lowest energy that is looked at, so no onset is given. A clear window, in which it stays under 1 just above the plasmon, is looked for only where the plasmon lies under 5 eV.", "Between 0.5 and 5 eV, a small sphere of it in water absorbs with its most prominent peak at 3.84 eV, where its cross-section for each volume is 26 μm² per μm³ and ε is 0.72 + 14i for the polarisation that absorbs most. The sphere's plasmon needs ε₁ near −3.5 and a small ε₂.", "From 3.70 eV to 3.82 eV, ε₁ is negative for one polarisation and positive for another, and that is the widest of several such stretches. But to count as hyperbolic it has to be larger in size than ε₂ in both, and no such range is 0.05 eV wide. Within that stretch it comes nearest at 3.77 eV, where ε is 0.25 + 14i along a, 0.33 + 14i along b and −0.32 + 15i along c."]}, "run_times": {"this_property": ["r²SCAN single point with independent-particle optics (16 atoms, 240 k-points, 120-point k-mesh for the optics, 276 bands, k·p interpolation between the k-points): 2.2 min on 16 vCPUs (Intel Xeon)."]}}